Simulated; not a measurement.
{"formula": "BaGdZn3GaO7", "space_group": "P6_3mc", "property": "piezoelectric response", "method": {"name": "r²SCAN, from the Berry phases and stresses of strained cells, the Born charges and the vibrations at Γ, at 0 K", "program": "dft", "known_error": "In our tests of r²SCAN on three crystals like wurtzite, d₃₃ was 2 to 20% from the measured one, and a soft crystal's coefficients, or those whose electrons' and atoms' parts largely cancel, can be much further off; none of those tests was on a magnet."}, "notes": ["The remaining notes are on the crystal's structure and ground state.", "The gap in r²SCAN is typically 20 to 30% too narrow, by our tests.", "r²SCAN can choose the wrong magnetic order, or give one to a crystal that really has none."], "caution": "The crystal's structure or ground state is in some doubt; see the notes after the results.", "values": {"largest_longitudinal_e_C_per_m2": null, "largest_longitudinal_d_pC_per_N": null, "largest_shear_d_pC_per_N": null, "size_of_hydrostatic_d_pC_per_N": null, "largest_longitudinal_g_mV_m_per_N": null, "largest_thickness_coupling_k2_percent": null, "largest_shear_thickness_coupling_k2_percent": null, "largest_clamped_film_e31f_C_per_m2": null, "largest_harvesting_figure_GPa": null, "e_C_per_m2": null, "d_pC_per_N": null}, "structure": {"cell": {"a": 6.367, "c": 10.38}, "sites": [["Ba", "2b", "1/3", "2/3", 0], ["Gd", "2b", "1/3", "2/3", 0.3469], ["Zn", "6c", 0.1701, 0.8299, 0.6614], ["Ga", "2a", 0, 0, 0.4113], ["O", "2a", 0, 0, 0.2311], ["O", "6c", 0.1573, 0.8427, 0.4704], ["O", "6c", 0.4935, 0.5065, 0.2089]], "relaxed_in": "r²SCAN", "starting_structure": "a calculated one from the Open Quantum Materials Database"}, "ground_state": {"method": "r²SCAN", "program": "dft", "energy_above_hull_meV_per_atom": 0, "magnetic_order": "ferromagnetic", "kind_of_order_is_decided_in_this_method": false}, "notes_on_the_results": {"notes": ["No reliable coefficients were found. A vibration at Γ is imaginary, at 79i cm⁻¹, so in r²SCAN the crystal would distort, unless zero-point motion or heat holds it. The response to a strain is given only at a minimum. That vibration's kinetic energy is 89% O and 11% Zn. Moving the atoms along the vibration at 79i cm⁻¹ would lower the space group to P31c.", "The remaining notes are on the crystal's structure and ground state.", "The magnetic order is undecided, since the lowest states are too close to rank with confidence.", "The gap depends on the order: in r²SCAN and on the same k-points, another state, with opposed spins and no net moment, has a gap that is 0.06 eV wider."]}, "run_times": {"this_property": ["r²SCAN finite-difference Γ-point phonons with their ground state (26 atoms, 75 k-points, spin-polarised): 8.4 min on 16 vCPUs (AMD EPYC).", "r²SCAN single point with Berry-phase polarisation (26 atoms, 75 k-points, spin-polarised): 34 s on 4 vCPUs (AMD EPYC).", "r²SCAN single point with Berry-phase polarisation, 20 runs (26 atoms, 75 k-points, spin-polarised): 18 to 42 s each on 16 vCPUs (AMD EPYC), summing to 9.9 min.", "HSE06 single point (26 atoms, 18 k-points, spin-polarised): 59 s on 16 vCPUs (AMD EPYC).", "HSE06 DFPT permittivity and Born charges with their ground state (26 atoms, 18 k-points, further k-points of its own for the field's response, spin-polarised): 7.3 min on 32 vCPUs (AMD EPYC).", "Together these used 9.1 vCPU-hours."]}}